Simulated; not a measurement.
{"formula": "Ca4Fe3CrO10", "space_group": "P2_1/c", "property": "orbital make-up of the electronic states", "method": {"name": "r²SCAN+U (U = 2.5 eV on Fe and 1 eV on Cr), with Löwdin's projections of the states", "program": "our DFT code", "known_error": "In our tests on eleven compounds of Cr to Ni, VASP's U, which acts on other orbitals than our DFT code's, gave the d states 1 to 9 points more of the valence edge, in one made the lowest empty state another band's, and moved the d states' centre up by up to 0.4 eV and the anion's p down by up to 0.6 in the five where those were compared, while another choice of orbitals often changes a share by 10 to 60% of itself."}, "notes": ["Our DFT code projects the states on free atoms' orbitals, made orthogonal by Löwdin's method, and our own script averages over energy, so counts and shares are approximate.", "A shell's centre is the mean energy of the middle 80% of its filled states, over all its element's atoms, and its marks are the means around their 10% and 90% points. Its count includes its share of the bonds, so a formally empty shell has one too.", "What a shell has below the lowest energy that is counted, as in the 2s bands of N, O and F, is left out, so its count can be short.", "Energies are from the valence-band top, and states are counted down to −12 eV. A shell may have gaps between its marks, so its centre is a mean and needn't be a level. Weight in a distant band can pull a mark far out, and the centre too.", "The U lowers the filled states of the shell that it acts on and raises the empty ones, so these figures depend on its size.", "The shares of the highest filled and the lowest empty state are means over any states that are degenerate with them. Those within 0.3 eV can differ, since a flatter band nearby can outweigh that state.", "The rest of the states lies in shells that aren't named, such as most elements' outer s, or in no orbital, as between the atoms. Most metals' empty p shells aren't projected on, so their neighbours' counts and shares take in part of that weight.", "The empty d shell of Ca is projected on for the shares, and not for the counts.", "The d shell of Ca is wide enough to take in part of the neighbours' states, so its weight in the filled states can be too high.", "The remaining notes are on the crystal's structure and ground state.", "In our tests on oxides, the gap in r²SCAN with a U missed measured ones by 0.5 eV on average, and was about as often too wide as too narrow.", "r²SCAN+U can choose the wrong magnetic order, or give one to a crystal that really has none."], "structure": {"cell": {"a": 5.587, "b": 5.425, "c": 15.642, "beta": 110.85}, "sites": [["Ca", "4e", 0.0845, 0.0262, 0.6076], ["Ca", "4e", 0.3711, 0.0256, 0.8927], ["Fe", "2a", 0, 0, 0], ["Fe", "4e", 0.3164, 0.5547, 0.7516], ["Cr", "2d", 0.5, 0, 0.5], ["O", "4e", 0.0641, 0.0298, 0.1423], ["O", "4e", 0.2497, 0.7299, 0.0179], ["O", "4e", 0.2874, 0.2319, 0.0178], ["O", "4e", 0.2917, 0.0253, 0.3637], ["O", "4e", 0.3762, 0.5977, 0.2499]], "relaxed_in": "r²SCAN+U (U = 2.5 eV on Fe and 1 eV on Cr)", "starting_structure": "a calculated one from the Materials Project"}, "values": {"filled_shells": {"Fe 3d": {"electrons_per_atom": 5.7, "centre_eV": -6.2, "lower_mark_eV": -7.4, "upper_mark_eV": -2.4}, "Cr 3d": {"electrons_per_atom": 4.1, "centre_eV": -2.51, "lower_mark_eV": -5.0, "upper_mark_eV": -0.4}, "O 2p": {"electrons_per_atom": 5.2, "centre_eV": -3.34, "lower_mark_eV": -5.7, "upper_mark_eV": -1.6}}, "shares_within_0.3_eV_of_the_valence_band_top_percent": {"Cr 3d": 55, "O 2p": 38, "Ca 3d": 3, "Fe 3d": 1, "the rest": 3}, "shares_within_0.3_eV_of_the_conduction_band_bottom_percent": {"Fe 3d": 82, "O 2p": 9, "Cr 3d": 4, "Ca 3d": 2, "the rest": 3}, "shares_of_the_highest_filled_state_percent": {"Cr 3d": 55, "O 2p": 38, "Ca 3d": 3, "Fe 3d": 1, "the rest": 2}, "shares_of_the_lowest_empty_state_percent": {"Fe 3d": 79, "Cr 3d": 11, "O 2p": 5, "Ca 3d": 2, "the rest": 3}}, "ground_state": {"method": "r²SCAN+U", "program": "our DFT code", "energy_above_hull_meV_per_atom": 9, "magnetic_order": "antiferromagnetic"}, "run_times": {"this_property": ["Our DFT code, r²SCAN+U single point with density of states, 2 runs (36 atoms, 75 k-points, 400-point k-mesh for the density of states, spin-polarised): 5.8 to 6.7 min each on 16 vCPUs (AMD EPYC).", "Of these, the runs added for the analysis of the shells (methods run: r²SCAN+U) used 1.8 vCPU-hours.", "Of these, the runs added for the analysis of the band edges (methods run: r²SCAN+U) used 93 vCPU-minutes.", "A calculation may also rest on runs that weren't added for it."]}}